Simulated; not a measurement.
{"material": "amorphous Be₀.₉La₀.₁O₁.₀₅ on GaN", "family": "amorphous insulators on GaN and silicon carbide", "design": {"channel": "GaN", "host": "Be", "guest": "La", "share": 0.1, "nitrogen": 0}, "what": "one cell of amorphous Be₀.₉La₀.₁O₁.₀₅", "formula": "Be59La6O68", "method": "Quenched from the melt with the learned potential PET-MAD, which also gave the vibrations, and relaxed with its cell in r²SCAN (our DFT code). The gap with vibrations is from one snapshot, so its difference from the gap at rest is noisy. A gap is at Γ. It passes over one filled level for every 20 anions, and up to as many empty ones that are spread over fewer than ten atoms. The optical permittivity is from r²SCAN in VASP.", "check_against_measurements": {"summary": "Barriers for holes were compared with 18 photoemission values from three groups, mostly of simple oxides on GaN. A change of insulator within one group's values was 0.63 eV off, against 1.03 eV for predicting no change, but among the metal oxides alone it was hardly better than predicting no change. Barriers for electrons failed the same check (1.6 eV off, no better than no change), and oxynitrides, the interface's own dipole and the other properties are unchecked.", "properties": {"barrier for holes": {"bar": "missed, with an error in a change of 0.63 eV, where 0.5 was allowed and predicting no change gives 1.03", "least_change_taken_as_resolved": "0.65 eV"}}, "failed": {"barrier for electrons": "an error in a change of 1.63 eV, against a bar of 0.50 and 1.60 for predicting no change"}}, "known_limit": "Against 12 measured cases on GaN and SiC, ten of this method's conduction edges were within about 0.8 eV, as often high as low. MgO's was about 3 eV too low, and that of an oxide of Al and Ti 1.5 eV too high. So a change in the barrier for electrons between insulators was no better than predicting none.", "caveats": ["By our own rule, a cell is partly crystallised if its cations' strongest Bragg peak is over half a perfect crystal's. Glassy ones have 0.15 to 0.4 of it, and some lie between.", "The hybrid's gaps of these glasses can miss those of real films by about 2 eV either way. Silica's is 9.9 eV against a measured 8.9 (Afanas'ev and Stesmans, 2000), and MgO's barriers on GaN are 2.3 eV for holes and 0.1 for electrons, against a measured 1.2 and 2.8 (Supardan and colleagues, 2019)."], "quench_ps": 14.1, "partly_crystallised": false, "density_g_cm3": 3.203, "optical_permittivity_zz": 2.931, "gap_ev": {"r2scan": 4.995, "hse06": 6.373, "dielectric_dependent_pbe0": 8.031, "dielectric_dependent_pbe0_with_vibrations": 7.427}, "cations": {"Be": {"anions_around": 3.61, "median_bond_angstrom": 1.609}, "La": {"anions_around": 8.0, "median_bond_angstrom": 2.627}}, "largest_force_left_ev_angstrom": 0.027, "structure_from_learned_potential": {"lattice_angstrom": [[10.843, 0.0, 0.0], [0.0, 10.843, 0.0], [0.0, 0.0, 10.843]], "sites_fractional": [["La", 0.7716, 0.3243, 0.7836], ["Be", 0.8269, 0.1779, 0.4935], ["Be", 0.0909, 0.3756, 0.722], ["Be", 0.4049, 0.3088, 0.3826], ["O", 0.7596, 0.7059, 0.8402], ["O", 0.1796, 0.2807, 0.6648], ["O", 0.4604, 0.583, 0.5527], ["O", 0.6857, 0.6281, 0.6317], ["Be", 0.8851, 0.5623, 0.1613], ["O", 0.7593, 0.0701, 0.1443], ["Be", 0.6886, 0.9619, 0.2346], ["O", 0.9273, 0.9217, 0.0741], ["O", 0.0315, 0.3265, 0.8451], ["Be", 0.6003, 0.9741, 0.657], ["O", 0.8653, 0.5184, 0.7795], ["O", 0.6836, 0.2807, 0.9963], ["La", 0.1874, 0.7326, 0.3359], ["Be", 0.0454, 0.8274, 0.7985], ["Be", 0.6679, 0.159, 0.2158], ["O", 0.3697, 0.3755, 0.2512], ["O", 0.5191, 0.664, 0.8059], ["O", 0.1149, 0.3903, 0.4423], ["Be", 0.7832, 0.8444, 0.8144], ["O", 0.5579, 0.2952, 0.39], ["O", 0.3519, 0.3622, 0.5119], ["Be", 0.2781, 0.2367, 0.7781], ["O", 0.5494, 0.9656, 0.5262], ["O", 0.3135, 0.5276, 0.0561], ["Be", 0.9869, 0.2027, 0.9328], ["Be", 0.4183, 0.915, 0.4974], ["Be", 0.1679, 0.541, 0.099], ["Be", 0.7806, 0.9438, 0.0553], ["O", 0.9178, 0.9035, 0.7772], ["Be", 0.6149, 0.9568, 0.8562], ["Be", 0.3546, 0.4176, 0.9722], ["O", 0.7506, 0.959, 0.9132], ["Be", 0.8493, 0.3457, 0.3251], ["Be", 0.3508, 0.5085, 0.5118], ["La", 0.2687, 0.2064, 0.1373], ["Be", 0.5437, 0.2309, 0.0197], ["O", 0.3053, 0.0043, 0.0422], ["O", 0.6762, 0.8591, 0.1284], ["Be", 0.2576, 0.0683, 0.4044], ["Be", 0.5083, 0.1627, 0.3192], ["Be", 0.997, 0.8036, 0.5893], ["O", 0.1773, 0.5361, 0.2472], ["O", 0.1146, 0.8513, 0.6644], ["Be", 0.3191, 0.9396, 0.1729], ["O", 0.085, 0.0942, 0.0011], ["Be", 0.2518, 0.8686, 0.6263], ["O", 0.2176, 0.9865, 0.2688], ["O", 0.9215, 0.6916, 0.6368], ["O", 0.3552, 0.7822, 0.6658], ["Be", 0.6328, 0.721, 0.7387], ["O", 0.7588, 0.8819, 0.3403], ["Be", 0.4872, 0.1553, 0.8002], ["Be", 0.454, 0.3307, 0.6213], ["Be", 0.0667, 0.2607, 0.3859], ["Be", 0.3784, 0.651, 0.0162], ["Be", 0.5342, 0.8272, 0.0765], ["O", 0.2846, 0.9717, 0.5281], ["Be", 0.0108, 0.3435, 0.1433], ["O", 0.0273, 0.5991, 0.4203], ["O", 0.3692, 0.1598, 0.3545], ["O", 0.3965, 0.7909, 0.428], ["O", 0.9041, 0.1438, 0.8231], ["La", 0.0841, 0.079, 0.6569], ["O", 0.1096, 0.4111, 0.0616], ["La", 0.9756, 0.0656, 0.2251], ["O", 0.6137, 0.0628, 0.3172], ["Be", 0.8574, 0.0166, 0.8388], ["Be", 0.4311, 0.012, 0.9758], ["O", 0.079, 0.5014, 0.6634], ["O", 0.0896, 0.2463, 0.2368], ["Be", 0.7212, 0.7617, 0.2317], ["O", 0.5901, 0.0713, 0.7592], ["Be", 0.2077, 0.301, 0.522], ["O", 0.2457, 0.6033, 0.5026], ["La", 0.8127, 0.6358, 0.4364], ["O", 0.3117, 0.7193, 0.9109], ["O", 0.52, 0.6699, 0.0511], ["O", 0.0465, 0.685, 0.8453], ["O", 0.8341, 0.6694, 0.232], ["O", 0.5282, 0.2094, 0.1702], ["O", 0.6054, 0.6972, 0.2905], ["O", 0.232, 0.0934, 0.8055], ["Be", 0.1128, 0.528, 0.5233], ["O", 0.1529, 0.1638, 0.4596], ["Be", 0.6231, 0.4186, 0.0303], ["O", 0.6563, 0.864, 0.7284], ["Be", 0.4644, 0.7504, 0.3016], ["Be", 0.0664, 0.4862, 0.3308], ["Be", 0.8077, 0.635, 0.7129], ["O", 0.7496, 0.281, 0.2313], ["O", 0.4781, 0.3688, 0.0179], ["O", 0.583, 0.3969, 0.6232], ["Be", 0.6655, 0.3429, 0.509], ["O", 0.7459, 0.4268, 0.4058], ["O", 0.9243, 0.2524, 0.0602], ["O", 0.9418, 0.4404, 0.2422], ["O", 0.4649, 0.1441, 0.941], ["O", 0.5969, 0.4593, 0.1862], ["Be", 0.8497, 0.9254, 0.4405], ["Be", 0.3205, 0.5107, 0.2231], ["Be", 0.1736, 0.743, 0.9389], ["O", 0.4148, 0.247, 0.7239], ["Be", 0.2025, 0.0222, 0.9285], ["O", 0.2657, 0.3345, 0.8999], ["Be", 0.3927, 0.7296, 0.7947], ["Be", 0.5744, 0.5399, 0.6157], ["Be", 0.788, 0.248, 0.0901], ["O", 0.1277, 0.8873, 0.9126], ["O", 0.1193, 0.6759, 0.0606], ["O", 0.7916, 0.0405, 0.4967], ["Be", 0.1319, 0.3683, 0.9327], ["Be", 0.5397, 0.6017, 0.2008], ["Be", 0.8018, 0.5759, 0.9087], ["O", 0.5165, 0.9064, 0.9505], ["Be", 0.6537, 0.3785, 0.2999], ["O", 0.6708, 0.511, 0.9344], ["Be", 0.3781, 0.699, 0.5446], ["Be", 0.4887, 0.3607, 0.1692], ["Be", 0.032, 0.9563, 0.9928], ["O", 0.7635, 0.262, 0.5825], ["Be", 0.5844, 0.6258, 0.9271], ["Be", 0.6582, 0.0008, 0.4406], ["O", 0.4289, 0.8529, 0.1885], ["O", 0.3992, 0.6213, 0.2598], ["Be", 0.0057, 0.6469, 0.98], ["Be", 0.9953, 0.594, 0.7338], ["O", 0.8945, 0.5738, 0.0197], ["O", 0.9196, 0.2303, 0.3962], ["O", 0.9739, 0.8695, 0.4657]]}, "structure_after_r2scan": {"lattice_angstrom": [[10.973, -0.154, -0.111], [-0.154, 10.816, 0.175], [-0.111, 0.175, 10.722]], "sites_fractional": [["La", 0.7813, 0.325, 0.7929], ["Be", 0.8208, 0.1749, 0.5027], ["Be", 0.0924, 0.3804, 0.7163], ["Be", 0.4085, 0.3011, 0.3802], ["O", 0.762, 0.7097, 0.8372], ["O", 0.1807, 0.2888, 0.6621], ["O", 0.4548, 0.5801, 0.5648], ["O", 0.683, 0.6354, 0.6288], ["Be", 0.8839, 0.5569, 0.1595], ["O", 0.7593, 0.074, 0.1427], ["Be", 0.694, 0.9597, 0.2373], ["O", 0.9272, 0.9251, 0.0803], ["O", 0.0342, 0.3318, 0.8405], ["Be", 0.5959, 0.9794, 0.6594], ["O", 0.8633, 0.5254, 0.777], ["O", 0.6811, 0.2808, 0.9976], ["La", 0.2043, 0.7247, 0.3201], ["Be", 0.044, 0.8303, 0.8035], ["Be", 0.6654, 0.1562, 0.2148], ["O", 0.3724, 0.3682, 0.2468], ["O", 0.5193, 0.6695, 0.8102], ["O", 0.111, 0.3887, 0.4404], ["Be", 0.7816, 0.849, 0.8127], ["O", 0.5595, 0.2849, 0.3918], ["O", 0.3538, 0.361, 0.5026], ["Be", 0.2793, 0.2402, 0.775], ["O", 0.5332, 0.9752, 0.5319], ["O", 0.3162, 0.5252, 0.0547], ["Be", 0.9892, 0.2038, 0.931], ["Be", 0.4106, 0.9096, 0.5012], ["Be", 0.1724, 0.5335, 0.0974], ["Be", 0.7818, 0.9488, 0.0564], ["O", 0.9178, 0.906, 0.7772], ["Be", 0.6157, 0.9624, 0.859], ["Be", 0.3578, 0.4186, 0.9698], ["O", 0.7531, 0.9626, 0.9117], ["Be", 0.8509, 0.3381, 0.326], ["Be", 0.3509, 0.5068, 0.5074], ["La", 0.2574, 0.203, 0.1382], ["Be", 0.5412, 0.2332, 0.0172], ["O", 0.3069, 0.0065, 0.041], ["O", 0.6756, 0.8609, 0.1286], ["Be", 0.2585, 0.0666, 0.4098], ["Be", 0.505, 0.1551, 0.3133], ["Be", 0.9937, 0.8204, 0.5925], ["O", 0.1841, 0.5245, 0.246], ["O", 0.1134, 0.856, 0.6706], ["Be", 0.3186, 0.9375, 0.171], ["O", 0.0881, 0.0989, 0.9982], ["Be", 0.2468, 0.8686, 0.6286], ["O", 0.2118, 0.9775, 0.263], ["O", 0.9198, 0.7007, 0.6294], ["O", 0.3517, 0.7833, 0.6655], ["Be", 0.6322, 0.724, 0.7381], ["O", 0.7803, 0.8822, 0.3321], ["Be", 0.4868, 0.1582, 0.7961], ["Be", 0.4568, 0.3335, 0.6144], ["Be", 0.0631, 0.2571, 0.3858], ["Be", 0.3805, 0.6521, 0.0179], ["Be", 0.5334, 0.8285, 0.0782], ["O", 0.2801, 0.9648, 0.5221], ["Be", 0.0061, 0.337, 0.1382], ["O", 0.0324, 0.6033, 0.408], ["O", 0.3689, 0.1517, 0.3519], ["O", 0.4008, 0.7866, 0.4297], ["O", 0.9106, 0.1449, 0.8173], ["La", 0.0801, 0.0827, 0.6548], ["O", 0.1125, 0.404, 0.0601], ["La", 0.9799, 0.039, 0.2524], ["O", 0.6089, 0.0527, 0.3134], ["Be", 0.8609, 0.0182, 0.8361], ["Be", 0.431, 0.0149, 0.9749], ["O", 0.0721, 0.5073, 0.6573], ["O", 0.0768, 0.2355, 0.2369], ["Be", 0.7231, 0.7591, 0.2278], ["O", 0.5877, 0.075, 0.7596], ["Be", 0.2091, 0.3038, 0.5181], ["O", 0.2472, 0.5998, 0.5018], ["La", 0.816, 0.6272, 0.4335], ["O", 0.3139, 0.7264, 0.9136], ["O", 0.5208, 0.67, 0.0555], ["O", 0.0485, 0.6855, 0.8443], ["O", 0.8259, 0.661, 0.2245], ["O", 0.5274, 0.207, 0.1687], ["O", 0.609, 0.697, 0.296], ["O", 0.2331, 0.0947, 0.8022], ["Be", 0.1124, 0.5326, 0.5187], ["O", 0.158, 0.164, 0.4575], ["Be", 0.6271, 0.4182, 0.0315], ["O", 0.6552, 0.8686, 0.7269], ["Be", 0.4696, 0.7461, 0.3068], ["Be", 0.0669, 0.4836, 0.3263], ["Be", 0.8063, 0.6433, 0.7096], ["O", 0.7499, 0.2762, 0.2332], ["O", 0.4809, 0.3721, 0.0145], ["O", 0.5871, 0.398, 0.6168], ["Be", 0.6693, 0.3395, 0.5132], ["O", 0.7506, 0.4195, 0.4061], ["O", 0.9185, 0.2572, 0.0468], ["O", 0.9433, 0.4353, 0.2397], ["O", 0.4647, 0.1472, 0.9368], ["O", 0.5984, 0.4568, 0.1898], ["Be", 0.8352, 0.9331, 0.4526], ["Be", 0.3251, 0.5029, 0.2227], ["Be", 0.1779, 0.7468, 0.9416], ["O", 0.4139, 0.2504, 0.7191], ["Be", 0.2022, 0.0251, 0.9276], ["O", 0.2674, 0.3361, 0.8978], ["Be", 0.3947, 0.7339, 0.7969], ["Be", 0.5761, 0.5407, 0.6131], ["Be", 0.7883, 0.2337, 0.0897], ["O", 0.1242, 0.8892, 0.9207], ["O", 0.1259, 0.6717, 0.0629], ["O", 0.7671, 0.0402, 0.5062], ["Be", 0.1362, 0.3692, 0.9288], ["Be", 0.5436, 0.5984, 0.2055], ["Be", 0.8028, 0.5807, 0.9086], ["O", 0.5162, 0.9117, 0.9523], ["Be", 0.6565, 0.3705, 0.3004], ["O", 0.6731, 0.5182, 0.9402], ["Be", 0.3737, 0.695, 0.5502], ["Be", 0.4893, 0.358, 0.1668], ["Be", 0.0336, 0.9611, 0.0006], ["O", 0.7652, 0.2604, 0.5909], ["Be", 0.5837, 0.6268, 0.9327], ["Be", 0.6364, 0.0198, 0.451], ["O", 0.4243, 0.8473, 0.1886], ["O", 0.4049, 0.6126, 0.2663], ["Be", 0.0124, 0.6416, 0.9792], ["Be", 0.9934, 0.5979, 0.7299], ["O", 0.8996, 0.5712, 0.0181], ["O", 0.9182, 0.2213, 0.4066], ["O", 0.9694, 0.9127, 0.4823]]}, "run_times": ["r²SCAN and HSE06 on the channel's crystal in our DFT code (4 atoms): 11 s on 16 vCPUs (Intel Xeon).", "melt, quench and vibrations of the glass with PET-MAD, 6 runs (133 atoms): 3,466 to 3,728 s each on 4 vCPUs (AMD EPYC).", "r²SCAN relaxation of the glass in our DFT code, 6 runs (133 atoms): 137 to 280 s each on 16 vCPUs (Intel Xeon).", "levels of the glass in our DFT code, once with HSE06 and twice with dielectric-dependent PBE0, 6 runs (133 atoms): 236 to 399 s each on 16 vCPUs (Intel Xeon).", "melt and quench of the insulator on the channel with PET-MAD, 10 runs (333 atoms): 1,133 to 2,288 s each on 16 vCPUs (AMD EPYC, Intel Xeon).", "r²SCAN relaxation of the stack in our DFT code, 10 runs (423 atoms): 355 to 761 s each on 16 vCPUs (Intel Xeon)."]}